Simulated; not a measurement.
{"series": "on bare Cu(111): first HL dissociates at a bond to H; and in this step the two parts join again and leave", "what_changes": "the ligand L", "about": "These values are gathered from the members' own records, and the series may have further members that aren't given here. A pair of members is compared in the methods that have both. The methods disagree on it if two put it in opposite orders, each by more than any stated margin, and it's otherwise too close to tell if one is within that margin. Signs are counted likewise. A percentage is null where the mean size is within the margin. Agreement between methods doesn't show that they're right.", "quantities": [{"quantity": "the barrier from the lowest earlier minimum on the surface to the saddle, in eV", "methods_and_checks": ["Plane-wave PAW DFT on slabs in the DFT code, with no zero-point terms. A learned potential proposed the structures, r²SCAN+rVV10 converged them, and any other method is a single point on those. Too few measurements were found to check this sort of step. Against the barrier to H₂'s desorption from Cu(111), derived from experiments, r²SCAN+rVV10 was 0.10 eV too high (11% of its size). On the same structures the error was 0.01 eV (1%) in rev-vdW-DF2, 0.01 eV (1%) in RPBE. RPBE has no dispersion term, so can put a state that dispersion binds, as it does a large adsorbed molecule, far too high. The methods' agreement is therefore also counted without it."], "members": [{"member": "Br", "note": "The path rises with no saddle."}, {"member": "Cl", "r²SCAN+rVV10": 1.57, "rev-vdW-DF2": 1.29, "RPBE": 1.14}, {"member": "Cp", "r²SCAN+rVV10": 1.14, "rev-vdW-DF2": 1.03, "RPBE": 1.01}, {"member": "Et", "r²SCAN+rVV10": 0.72, "rev-vdW-DF2": 0.53, "RPBE": 0.43}, {"member": "F", "r²SCAN+rVV10": 1.32, "rev-vdW-DF2": 1.05, "RPBE": 0.96}, {"member": "Me", "r²SCAN+rVV10": 0.98, "rev-vdW-DF2": 0.78, "RPBE": 0.67}, {"member": "NMe₂", "r²SCAN+rVV10": 1.05, "rev-vdW-DF2": 0.86, "RPBE": 0.76}], "agreement": {"margin": 0.03, "all methods but RPBE": {"on_each_member's_sign": {"agree": 6, "disagree": 0}, "on_each_pair's_order": {"agree": 14, "disagree": 0, "too_close_to_tell": 1}}, "all methods": {"on_each_member's_sign": {"agree": 6, "disagree": 0}, "on_each_pair's_order": {"agree": 14, "disagree": 1}}, "rev-vdW-DF2 against r²SCAN+rVV10": {"on_each_member's_sign": {"agree": 6, "disagree": 0}, "on_each_pair's_order": {"agree": 14, "disagree": 0, "too_close_to_tell": 1}, "mean_difference": -0.207, "mean_absolute_difference_as_percent_of_the_mean_size": 18.3, "mean_absolute_difference_in_changes_between_members_as_percent_of_their_mean_size": 20.5}, "RPBE against r²SCAN+rVV10": {"on_each_member's_sign": {"agree": 6, "disagree": 0}, "on_each_pair's_order": {"agree": 14, "disagree": 1}, "mean_difference": -0.302, "mean_absolute_difference_as_percent_of_the_mean_size": 26.7, "mean_absolute_difference_in_changes_between_members_as_percent_of_their_mean_size": 32.3}}}, {"quantity": "the largest rise on the whole way from the reactants to the products, any desorption included, in eV", "methods_and_checks": ["Plane-wave PAW DFT on slabs in the DFT code, with no zero-point terms. A learned potential proposed the structures, r²SCAN+rVV10 converged them, and any other method is a single point on those. Too few measurements were found to check this sort of step. Against the barrier to H₂'s desorption from Cu(111), derived from experiments, r²SCAN+rVV10 was 0.10 eV too high (11% of its size). On the same structures the error was 0.01 eV (1%) in rev-vdW-DF2, 0.01 eV (1%) in RPBE. RPBE has no dispersion term, so can put a state that dispersion binds, as it does a large adsorbed molecule, far too high. The methods' agreement is therefore also counted without it."], "members": [{"member": "Br", "note": "No saddle was found.", "r²SCAN+rVV10": 1.99, "rev-vdW-DF2": 1.55, "RPBE": 0.93}, {"member": "Cl", "r²SCAN+rVV10": 1.67, "rev-vdW-DF2": 1.29, "RPBE": 1.14}, {"member": "Cp", "r²SCAN+rVV10": 1.49, "rev-vdW-DF2": 1.03, "RPBE": 1.01}, {"member": "Et", "r²SCAN+rVV10": 0.72, "rev-vdW-DF2": 0.53, "RPBE": 0.43}, {"member": "F", "r²SCAN+rVV10": 1.32, "rev-vdW-DF2": 1.05, "RPBE": 0.96}, {"member": "Me", "r²SCAN+rVV10": 0.98, "rev-vdW-DF2": 0.78, "RPBE": 0.67}, {"member": "NMe₂", "r²SCAN+rVV10": 1.05, "rev-vdW-DF2": 0.86, "RPBE": 0.76}], "agreement": {"margin": 0.03, "all methods but RPBE": {"on_each_member's_sign": {"agree": 7, "disagree": 0}, "on_each_pair's_order": {"agree": 20, "disagree": 0, "too_close_to_tell": 1}}, "all methods": {"on_each_member's_sign": {"agree": 7, "disagree": 0}, "on_each_pair's_order": {"agree": 17, "disagree": 2, "too_close_to_tell": 2}}, "rev-vdW-DF2 against r²SCAN+rVV10": {"on_each_member's_sign": {"agree": 7, "disagree": 0}, "on_each_pair's_order": {"agree": 20, "disagree": 0, "too_close_to_tell": 1}, "mean_difference": -0.304, "mean_absolute_difference_as_percent_of_the_mean_size": 23.1, "mean_absolute_difference_in_changes_between_members_as_percent_of_their_mean_size": 26.5}, "RPBE against r²SCAN+rVV10": {"on_each_member's_sign": {"agree": 7, "disagree": 0}, "on_each_pair's_order": {"agree": 18, "disagree": 2, "too_close_to_tell": 1}, "mean_difference": -0.474, "mean_absolute_difference_as_percent_of_the_mean_size": 36.0, "mean_absolute_difference_in_changes_between_members_as_percent_of_their_mean_size": 52.6}}}, {"quantity": "the reaction energy, in eV", "methods_and_checks": ["Plane-wave PAW DFT on slabs in the DFT code, with no zero-point terms. A learned potential proposed the structures, r²SCAN+rVV10 converged them, and any other method is a single point on those. Too few measurements were found to check this sort of step. Against the barrier to H₂'s desorption from Cu(111), derived from experiments, r²SCAN+rVV10 was 0.10 eV too high (11% of its size). On the same structures the error was 0.01 eV (1%) in rev-vdW-DF2, 0.01 eV (1%) in RPBE. RPBE has no dispersion term, so can put a state that dispersion binds, as it does a large adsorbed molecule, far too high. The methods' agreement is therefore also counted without it."], "members": [{"member": "Br", "r²SCAN+rVV10": 1.99, "rev-vdW-DF2": 1.55, "RPBE": 0.93}, {"member": "Cl", "r²SCAN+rVV10": 1.67, "rev-vdW-DF2": 1.23, "RPBE": 0.61}, {"member": "Cp", "r²SCAN+rVV10": 1.49, "rev-vdW-DF2": 0.94, "RPBE": -0.48}, {"member": "Et", "r²SCAN+rVV10": -0.39, "rev-vdW-DF2": -0.75, "RPBE": -1.57}, {"member": "F", "r²SCAN+rVV10": 0.74, "rev-vdW-DF2": 0.31, "RPBE": -0.17}, {"member": "Me", "r²SCAN+rVV10": -0.33, "rev-vdW-DF2": -0.66, "RPBE": -1.28}, {"member": "NMe₂", "r²SCAN+rVV10": 0.44, "rev-vdW-DF2": 0.08, "RPBE": -1.0}], "agreement": {"margin": 0.03, "all methods but RPBE": {"on_each_member's_sign": {"agree": 7, "disagree": 0}, "on_each_pair's_order": {"agree": 21, "disagree": 0}}, "all methods": {"on_each_member's_sign": {"agree": 4, "disagree": 3}, "on_each_pair's_order": {"agree": 20, "disagree": 1}}, "rev-vdW-DF2 against r²SCAN+rVV10": {"on_each_member's_sign": {"agree": 7, "disagree": 0}, "on_each_pair's_order": {"agree": 21, "disagree": 0}, "mean_difference": -0.416, "mean_absolute_difference_as_percent_of_the_mean_size": 41.3, "mean_absolute_difference_in_changes_between_members_as_percent_of_their_mean_size": 7.4}, "RPBE against r²SCAN+rVV10": {"on_each_member's_sign": {"agree": 4, "disagree": 3}, "on_each_pair's_order": {"agree": 20, "disagree": 1}, "mean_difference": -1.22, "mean_absolute_difference_as_percent_of_the_mean_size": 121.6, "mean_absolute_difference_in_changes_between_members_as_percent_of_their_mean_size": 35.1}}}]}